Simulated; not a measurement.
{"formula": "CuV3(PO4)4", "space_group": "Pm", "property": "a calculation that gave no result", "of": {"calculation": "a switching path"}, "method": {"name": "a switching path, for the crystal as relaxed in r²SCAN+U (U = 1 eV on V)", "program": "The DFT code for the ground state"}, "notes": ["The remaining notes are on the crystal's structure and ground state.", "r²SCAN binds monovalent Cu in oxides too weakly against divalent Cu and the metal, by about 0.1 eV for each Cu atom in our test against measurement. So it makes Cu₂O unstable against CuO and Cu, though the real one is stable.", "r²SCAN+U can choose the wrong magnetic order, or give one to a crystal that really has none."], "caution": "The crystal's structure or ground state is in some doubt; see the notes after the results.", "structure": {"cell": {"a": 4.828, "b": 5.805, "c": 9.818, "beta": 91.42}, "sites": [["Cu", "1a", 0.0121, 0, 0.0007], ["V", "1a", 0.385, 0, 0.5199], ["V", "1b", 0.4734, 0.5, 0.0695], ["V", "1b", 0.8832, 0.5, 0.5561], ["P", "1a", 0.4907, 0, 0.1948], ["P", "1a", 0.8239, 0, 0.6955], ["P", "1b", 0.0287, 0.5, 0.8879], ["P", "1b", 0.3067, 0.5, 0.3803], ["O", "1a", 0.1294, 0, 0.6656], ["O", "1a", 0.1801, 0, 0.1733], ["O", "1a", 0.5649, 0, 0.3454], ["O", "1a", 0.7737, 0, 0.8461], ["O", "1b", 0.062, 0.5, 0.7353], ["O", "1b", 0.2393, 0.5, 0.2278], ["O", "1b", 0.6159, 0.5, 0.4071], ["O", "1b", 0.7226, 0.5, 0.9199], ["O", "2c", 0.1939, 0.3016, 0.9597], ["O", "2c", 0.1621, 0.2949, 0.4543], ["O", "2c", 0.626, 0.2152, 0.125], ["O", "2c", 0.6704, 0.2049, 0.6199]], "relaxed_in": "r²SCAN+U (U = 1 eV on V)", "starting_structure": "a calculated one from the Materials Project"}, "ground_state": {"method": "r²SCAN+U", "program": "dft", "energy_above_hull_meV_per_atom": 38, "magnetic_order": "ferrimagnetic", "kind_of_order_is_decided_in_this_method": false}, "notes_on_the_results": {"notes": ["The polarisation would be the change from a reference, a non-polar structure halfway to the reversed crystal, and each one that DFT was given couldn't be relaxed, or changed too far as it relaxed. The search found only far references, which take a large shear, or a shift of over 1.2 Å for some atom or 0.56 Å as a root mean square. A real crystal may well not switch by so long a route.", "The remaining notes are on the crystal's structure and ground state.", "The magnetic order is undecided, since the lowest states are too close to rank with confidence.", "The gap depends on the order: in r²SCAN+U and on the same k-points, another state, with a net moment of 6.0 μB per formula unit, has a gap that is 0.08 eV wider.", "The crystal has moments on Cu, which has no U, and in our tests on such compounds the gap in r²SCAN+U was typically a third of HSE06's."]}, "run_times": {"this_calculation": ["r²SCAN+U relaxation, 2 runs (24 atoms, spin-polarised): 30 s (120 k-points, 2 steps) and 77 s (72 k-points, 21 steps) on 16 vCPUs (AMD EPYC).", "r²SCAN+U single point (24 atoms, 288 k-points, spin-polarised): 39 s on 16 vCPUs (AMD EPYC).", "Together these used 39 vCPU-minutes."]}}